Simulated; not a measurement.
{"formula": "Ba12Ag6Zn", "space_group": "Im-3", "property": "relaxed structure and formation energy", "method": {"name": "r²SCAN", "program": "dft", "known_error": "On alloys and other crystals with few anions or none in our tests, it missed measured formation enthalpies by 0.05 eV per atom and volumes by 1.5% on average. Its competing phases and elements may have used any of our builds. Put on one zero, their energies agreed within 0.13 meV per atom in nine of ten, but about one magnetic run in fifty ended in another state."}, "notes": ["A learned potential took the relaxation's first steps, and DFT finished it. No distortion of lower symmetry was looked for, except any that an order of spins or orbitals brings, so the crystal may be unstable against one.", "The hull is built from a list of measured and predicted phases of these elements, in the same method. Most of those were relaxed by a learned potential and then loosely by DFT, which in a few left the potential's cell as it was.", "In our tests the cohesive energies of 22 transition metals missed by 0.4 eV per atom on average, and a compound carries its elements' errors in proportion.", "The states at the Fermi level are averaged over about 0.1 eV.", "The formation energy is relative to bcc Ba, fcc Ag and hcp Zn.", "Our list of phases has no other structure of this formula, so none was compared.", "r²SCAN can give a metal moments that are too large, or that the real one lacks, and can choose the wrong order."], "values": {"formation_energy_eV_per_atom": -0.151, "energy_above_hull_meV_per_atom": 41, "cohesive_energy_eV_per_atom": 2.42, "band_gap_eV": 0.0, "states_at_fermi_level_per_eV_per_atom": 0.92, "unenhanced_sommerfeld_coefficient_mJ_per_K2_per_mol_of_atoms": 2.17, "density_g_per_cm3": 4.76, "volume_Å3_per_atom": 43.37, "magnetic_order": "ferromagnetic", "kind_of_order_is_decided_in_this_method": true, "net_moment_μB_per_formula_unit": 2.24, "dimensions_of_bonding": 3, "is_polar": false, "nearest_neighbours_Å": {"Ag–Ag": 2.85, "Ba–Ag": 3.31, "Ba–Zn": 4.16}, "neighbours": {"Ba": "3 Ag (1 at 3.31 and 2 at 3.47 Å), 1 Zn at 4.16 Å and 9 Ba (1 at 4.28, 4 at 4.40 and 4 at 4.44 Å) [1 more Ag at 4.33 Å]", "Ag": "1 Ag at 2.85 Å and 6 Ba (2 at 3.31 and 4 at 3.47 Å)", "Zn": "12 Ba at 4.16 Å [icosahedron]"}, "lowest_mixture_of_other_formulas": [{"formula": "BaAg", "space_group": "Pnma", "share_of_atoms": 0.632, "formation_energy_eV_per_atom": -0.267, "structure_is_from": "the Materials Project"}, {"formula": "Ba", "share_of_atoms": 0.21}, {"formula": "Ba2Zn", "space_group": "I4/mmm", "share_of_atoms": 0.158, "formation_energy_eV_per_atom": -0.149, "structure_is_from": "the Materials Project"}], "energy_above_that_mixture_meV_per_atom": 41}, "structure": {"cell": {"a": 11.812}, "sites": [["Ba", "24g", 0, 0.181, 0.3019], ["Ag", "12e", 0.1206, 0, 0.5], ["Zn", "2a", 0, 0, 0]], "relaxed_in": "r²SCAN", "before_relaxation": {"source": "a calculated one from the Alexandria database", "space_group": "Im-3", "cell": {"a": 11.847}, "sites": [["Ba", "24g", 0, 0.1832, 0.2983], ["Ag", "12e", 0.1206, 0, 0.5], ["Zn", "2a", 0, 0, 0]]}}, "run_times": {"relaxation_and_ground_state": ["The learned potential PET-MAD, first guess at the structure, which DFT may not use (19 atoms): 14 s on 4 vCPUs (Intel Xeon).", "r²SCAN single point, 2 runs (19 atoms): 21 s (4×4×4 k-mesh, light settings) and 41 s (3×3×3 k-mesh, spin-polarised) on 4 vCPUs (Intel Xeon).", "r²SCAN single point, 4 runs (spin-polarised): from 27 s (19 atoms, 4×4×4 k-mesh, light settings) to 10 min (76 atoms, 16 k-points, light settings) on 16 vCPUs (Intel Xeon), summing to 20 min.", "r²SCAN relaxation, 6 runs (spin-polarised): from 52 s (19 atoms, 5×5×5 k-mesh, 2 steps) to 11 min (76 atoms, 15 k-points, 6 steps) on 16 vCPUs (Intel Xeon), summing to 19 min.", "r²SCAN relaxation (76 atoms, 64 k-points, spin-polarised, 5 steps): 72 min on 32 vCPUs (Intel Xeon).", "r²SCAN single point (38 atoms, 32 k-points, spin-polarised, light settings): 2.2 min on 16 vCPUs (Intel Xeon).", "r²SCAN single point with band energies (19 atoms, 256 k-points, bands at 23 k-points, spin-polarised): 55 s on 16 vCPUs (AMD EPYC).", "Together these used 49 vCPU-hours."]}}